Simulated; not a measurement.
{"formula": "Rb3NpO4(OH)2·3H2O", "space_group": "C2/c", "property": "orbital make-up of the electronic states", "method": {"name": "r²SCAN, with Löwdin's projections of the states", "program": "our DFT code", "known_error": "In our tests on 61 crystals, our DFT code and VASP agreed within 0.05 eV on a centre and 1 point on a share nine times in ten, but another choice of orbitals often changes a share by 10 to 60% of itself, and typically moves a centre by 0.1 eV, or by 0.3 for an early metal's d and 0.7 for a metal's p."}, "notes": ["Our DFT code projects the states on free atoms' orbitals, made orthogonal by Löwdin's method, and our own script averages over energy, so counts and shares are approximate.", "A shell's centre is the mean energy of the middle 80% of its filled states, over all its element's atoms, and its marks are the means around their 10% and 90% points. Its count includes its share of the bonds, so a formally empty shell has one too.", "What a shell has below the lowest energy that is counted, as in the 2s bands of N, O and F, is left out, so its count can be short.", "Energies are from the valence-band top, and states are counted down to −12 eV, or −17 for Rb 4p. A shell may have gaps between its marks, so its centre is a mean and needn't be a level. Weight in a distant band can pull a mark far out, and the centre too.", "In reality the 5f states of Np are much changed by spin–orbit coupling and by correlation, which are left out, so their figures are only a rough guide.", "The shares of the highest filled and the lowest empty state are means over any states that are degenerate with them. Those within 0.3 eV can differ, since a flatter band nearby can outweigh that state.", "The rest of the states lies in shells that aren't named, such as most elements' outer s, or in no orbital, as between the atoms. Most metals' empty p shells aren't projected on, so their neighbours' counts and shares take in part of that weight.", "The d shell of Np is wide enough to take in part of the neighbours' states, so its weight in the filled states can be too high.", "These states are calculated without spin–orbit coupling, which would split Rb 4p.", "The remaining notes are on the crystal's structure and ground state.", "Where empty 5f levels set the gap, that in r²SCAN can be far narrower than a hybrid functional's, and we haven't tested it against measurement.", "With spin–orbit coupling a gap in r²SCAN is usually too narrow, so it needn't be nearer the real one than the gap without."], "structure": {"cell": {"a": 12.204, "b": 11.001, "c": 7.824, "beta": 92.11}, "sites": [["Rb", "4e", 0, 0.0612, 0.25], ["Rb", "8f", 0.2, 0.4081, 0.4575], ["Np", "4c", 0.25, 0.25, 0], ["O", "4e", 0, 0.5126, 0.25], ["O", "8f", 0.0744, 0.3458, 0.9959], ["O", "8f", 0.0766, 0.1764, 0.5715], ["O", "8f", 0.1872, 0.117, 0.876], ["O", "8f", 0.2211, 0.1745, 0.2079], ["H", "8f", 0.0179, 0.2388, 0.5568], ["H", "8f", 0.0299, 0.4313, 0.842], ["H", "8f", 0.0561, 0.3896, 0.0987], ["H", "8f", 0.1028, 0.1764, 0.6909]], "relaxed_in": "r²SCAN", "starting_structure": "a calculated one from the Materials Project"}, "values": {"filled_shells": {"Rb 4p": {"electrons_per_atom": 6.0, "centre_eV": -9.05, "lower_mark_eV": -9.3, "upper_mark_eV": -8.7}, "Np 6d": {"electrons_per_atom": 1.8, "centre_eV": -2.9, "lower_mark_eV": -4.9, "upper_mark_eV": -2.1}, "Np 5f": {"electrons_per_atom": 3.6, "centre_eV": -1.52, "lower_mark_eV": -2.6, "upper_mark_eV": -0.1}, "O 2p": {"electrons_per_atom": 4.8, "centre_eV": -2.47, "lower_mark_eV": -6.3, "upper_mark_eV": -0.5}, "H 1s": {"electrons_per_atom": 0.4, "centre_eV": -6.55, "lower_mark_eV": -7.8, "upper_mark_eV": -3.9}}, "shares_within_0.3_eV_of_the_valence_band_top_percent": {"O 2p": 71, "Np 5f": 22, "the rest": 7}, "shares_within_0.3_eV_of_the_conduction_band_bottom_percent": {"Np 5f": 100}, "shares_of_the_highest_filled_state_percent": {"O 2p": 63, "Np 5f": 28, "the rest": 9}, "shares_of_the_lowest_empty_state_percent": {"Np 5f": 100}}, "ground_state": {"method": "r²SCAN", "program": "our DFT code", "energy_above_hull_meV_per_atom": 0, "magnetic_order": "none"}, "notes_on_the_results": {"notes": ["The highest energy at which Rb 4p holds most of the states is −8.87 eV, and the next band begins 1.25 eV above that."]}, "run_times": {"this_property": ["Our DFT code, r²SCAN single point with density of states (42 atoms, 36 k-points, 7×7×7 k-mesh for the density of states): 85 s on 16 vCPUs (AMD EPYC)."]}}